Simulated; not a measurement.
{"formula": "Ti2IrPd", "space_group": "P4/mmm", "property": "relaxed structure and formation energy", "method": {"name": "r²SCAN", "program": "dft", "known_error": "On alloys and other crystals with few anions or none in our tests, it missed measured formation enthalpies by 0.05 eV per atom and volumes by 1.5% on average. Its competing phases and elements may have used any of our builds. Put on one zero, their energies agreed within 0.13 meV per atom in nine of ten, but about one magnetic run in fifty ended in another state."}, "notes": ["A learned potential took the relaxation's first steps, and DFT finished it. No distortion of lower symmetry was looked for, except any that an order of spins or orbitals brings, so the crystal may be unstable against one.", "The values with spin–orbit coupling rest on a further run, with no atom moved and the spins started along c. All the others leave it out.", "The hull is built from a list of measured and predicted phases of these elements, in the same method. Most of those were relaxed by a learned potential and then loosely by DFT, which in a few left the potential's cell as it was.", "In our tests the cohesive energies of 22 transition metals missed by 0.4 eV per atom on average, and a compound carries its elements' errors in proportion.", "The states at the Fermi level are averaged over about 0.1 eV.", "The formation energy is relative to ω-Ti (lower in r²SCAN than its usual form), fcc Ir and fcc Pd (ferromagnetic in r²SCAN, unlike the real metal; the moments lower that metal by about 10 meV per Pd atom)."], "caution": "Some of these results are doubtful; see the notes after them.", "structure": {"cell": {"a": 4.082, "c": 3.624}, "sites": [["Ti", "2e", 0, 0.5, 0.5], ["Ir", "1a", 0, 0, 0], ["Pd", "1c", 0.5, 0.5, 0]], "relaxed_in": "r²SCAN", "before_relaxation": {"source": "a calculated one from the Alexandria database", "space_group": "P4/mmm", "cell": {"a": 4.106, "c": 3.635}, "sites": [["Ti", "2e", 0, 0.5, 0.5], ["Ir", "1a", 0, 0, 0], ["Pd", "1c", 0.5, 0.5, 0]]}}, "values": {"formation_energy_eV_per_atom": -0.72, "energy_above_hull_meV_per_atom": 56, "cohesive_energy_eV_per_atom": 5.87, "band_gap_eV": 0.0, "states_at_fermi_level_per_eV_per_atom": 0.86, "unenhanced_sommerfeld_coefficient_mJ_per_K2_per_mol_of_atoms": 2.02, "density_g_per_cm3": 10.85, "volume_Å3_per_atom": 15.1, "magnetic_order": "antiferromagnetic", "kind_of_order_is_decided_in_this_method": true, "net_moment_μB_per_formula_unit": 0.0, "formation_energy_with_spin_orbit_eV_per_atom": -0.715, "band_gap_with_spin_orbit_eV": 0.0, "states_at_fermi_level_with_spin_orbit_per_eV_per_atom": 0.86, "dimensions_of_bonding": 3, "is_polar": false, "nearest_neighbours_Å": {"Ti–Ir": 2.73, "Ti–Pd": 2.73}, "neighbours": {"Ti": "4 Ir at 2.73 Å, 4 Pd at 2.73 Å and 4 Ti at 2.89 Å [cuboctahedron]", "Ir": "8 Ti at 2.73 Å and 4 Pd at 2.89 Å [cuboctahedron]", "Pd": "8 Ti at 2.73 Å and 4 Ir at 2.89 Å [cuboctahedron]"}, "shortest_distances_of_other_pairs_Å": {"Ir–Ir": 3.62, "Pd–Pd": 3.62}, "lowest_mixture_of_other_formulas": [{"formula": "Ti2Ir", "space_group": "I4/mmm", "share_of_atoms": 0.375, "formation_energy_eV_per_atom": -0.781, "structure_is_by_analogy": true}, {"formula": "TiPd2", "space_group": "Immm", "share_of_atoms": 0.375, "formation_energy_eV_per_atom": -0.649, "structure_is_from": "the Materials Project"}, {"formula": "TiIr", "space_group": "Cmmm", "share_of_atoms": 0.25, "formation_energy_eV_per_atom": -0.957, "structure_is_from": "OQMD"}], "energy_above_that_mixture_meV_per_atom": 56}, "notes_on_the_results": {"notes": ["Another structure of this formula, one built by analogy with a form of Ti₂NiIr, in space group Fm-3m, lies 3 meV per atom above the crystal, which counts as a tie, and has nearly the same volume.", "DFT often gives a metal weak moments that the real one lacks, so this one's may not be real."]}, "run_times": {"relaxation_and_ground_state": ["The learned potential PET-MAD, first guess at the structure, which DFT may not use (4 atoms): 10 s on 4 vCPUs (AMD EPYC).", "r²SCAN single point, 7 runs: from 6 s (4 atoms, 500 k-points, light settings) to 25 s (8 atoms, 250 k-points, spin-polarised, light settings) on 4 vCPUs (Intel Xeon), summing to 1.7 min.", "r²SCAN single point (8 atoms, 1,728 k-points, spin-polarised): 23 s on 16 vCPUs (Intel Xeon).", "r²SCAN relaxation, 2 runs (4 atoms, 600 k-points, spin-polarised): 21 s (6 steps) and 22 s (5 steps) on 4 vCPUs (Intel Xeon).", "r²SCAN relaxation, 2 runs (4 atoms, spin-polarised, 5 steps): 25 s (3,328 k-points) and 25 s (3,456 k-points) on 16 vCPUs (Intel Xeon).", "r²SCAN single point, 3 runs (spin-polarised, light settings): from 32 s (8 atoms, 294 k-points) to 58 s (8 atoms, 288 k-points) on 4 vCPUs (Intel Xeon), summing to 2.3 min.", "r²SCAN single point with band energies (8 atoms, 1,728 k-points, bands at 186 k-points, spin-polarised): 57 s on 16 vCPUs (Intel Xeon).", "r²SCAN single point with density of states (8 atoms, 144 k-points, 1,152-point k-mesh for the density of states, spin-polarised): 34 s on 4 vCPUs (Intel Xeon).", "r²SCAN+SOC single point with density of states (8 atoms, 144 k-points, 1,152-point k-mesh for the density of states): 30 s on 16 vCPUs (Intel Xeon).", "Together these used 64 vCPU-minutes."]}}